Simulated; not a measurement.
{"formula": "BaGaN", "space_group": "Cmcm", "property": "relaxed structure and formation energy", "method": {"name": "r²SCAN", "program": "dft", "known_error": "On compounds other than oxides and halides in our tests, it missed measured formation enthalpies by 0.06 eV per atom and volumes by 1.6% on average. Its competing phases and elements may have used any of our builds. Put on one zero, their energies agreed within 0.13 meV per atom in nine of ten, but about one magnetic run in fifty ended in another state."}, "notes": ["A learned potential took the relaxation's first steps, and DFT finished it. No distortion of lower symmetry was looked for, except any that an order of spins or orbitals brings, so the crystal may be unstable against one.", "The hull is built from a list of measured and predicted phases of these elements, in the same method. Most of those were relaxed by a learned potential and then loosely by DFT, which in a few left the potential's cell as it was.", "The states at the Fermi level are averaged over about 0.1 eV.", "The formation energy is relative to bcc Ba, α-Ga and N₂ molecules."], "values": {"formation_energy_eV_per_atom": -0.642, "energy_above_hull_meV_per_atom": 42, "cohesive_energy_eV_per_atom": 3.86, "band_gap_eV": 0.0, "states_at_fermi_level_per_eV_per_atom": 0.23, "unenhanced_sommerfeld_coefficient_mJ_per_K2_per_mol_of_atoms": 0.54, "density_g_per_cm3": 5.39, "volume_Å3_per_atom": 22.7, "magnetic_order": "none", "dimensions_of_bonding": 3, "is_polar": false, "nearest_neighbours_Å": {"Ga–N": 1.82, "Ba–N": 2.7}, "neighbours": {"Ba": "5 N (1 at 2.70 and 4 at 2.95 Å) and 4 Ga at 3.50 Å [BaN₅ square pyramid]", "Ga": "1 N at 1.82 Å, 2 Ga at 2.55 Å and 4 Ba at 3.50 Å", "N": "1 Ga at 1.82 Å and 5 Ba (1 at 2.70 and 4 at 2.95 Å) [NGaBa₅ octahedron]"}, "shortest_distances_of_other_pairs_Å": {"Ba–Ba": 3.96}, "lowest_mixture_of_other_formulas": [{"formula": "Ba3Ga2N4", "space_group": "Pnna", "share_of_atoms": 0.75, "formation_energy_eV_per_atom": -0.719, "structure_is_from": "the Materials Project"}, {"formula": "BaGa2", "space_group": "P6/mmm", "share_of_atoms": 0.25, "formation_energy_eV_per_atom": -0.577, "structure_is_from": "the Materials Project"}], "energy_above_that_mixture_meV_per_atom": 42}, "structure": {"cell": {"a": 4.115, "b": 15.655, "c": 4.229}, "sites": [["Ba", "4c", 0, 0.1655, 0.25], ["Ga", "4c", 0, 0.4545, 0.25], ["N", "4c", 0, 0.3382, 0.25]], "relaxed_in": "r²SCAN", "before_relaxation": {"source": "a calculated one from the Alexandria database", "space_group": "Cmcm", "cell": {"a": 4.177, "b": 15.716, "c": 4.28}, "sites": [["Ba", "4c", 0, 0.1646, 0.25], ["Ga", "4c", 0, 0.4538, 0.25], ["N", "4c", 0, 0.3369, 0.25]]}}, "notes_on_the_results": {"notes": ["Through its 5 N, Ba shares edges with 8 Ba, and corners with 4 Ba (Ba–N–Ba 178°). That count leaves out Ga.", "Another structure of this formula, one from Alexandria in space group C2/m, lies 12 meV per atom above the crystal.", "No moments survive from a start with parallel spins.", "Its electrons could fill whole bands, but these overlap the next by at least 1.60 eV."]}, "run_times": {"relaxation_and_ground_state": ["The learned potential PET-MAD, first guess at the structure, which DFT may not use (6 atoms): 11 s on 4 vCPUs (AMD EPYC).", "r²SCAN single point, 4 runs (6 atoms): from 9 s (280 k-points, light settings) to 20 s (672 k-points) on 4 vCPUs (Intel Xeon), summing to 54 s.", "r²SCAN relaxation (6 atoms, 270 k-points, 5 steps): 16 s on 4 vCPUs (Intel Xeon).", "r²SCAN single point with band energies (6 atoms, 336 k-points, bands at 302 k-points): 7 s on 16 vCPUs (Intel Xeon).", "Together these used 7.3 vCPU-minutes."]}}